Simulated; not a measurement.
{"material": "P6₃/mmc AuSn(0001) on P4/mmm NbIr(100)", "family": "joints between two conductors", "design": {"substrate": "NbIr", "film": "AuSn", "fit": 1}, "method": "One abrupt interface between two stoichiometric slabs in vacuum, at 0 K, with the film strained to the substrate. Indices are on the axes of each space group's standard setting. Each crystal was relaxed beforehand in r²SCAN+rVV10 in VASP. The learned potential PET-MAD ranked its faces and endings, and with D3 chose the arrangement, and but for magnetic metals and some other magnets set the film's thinning and inner displacements and each slab's far face, which DFT holds as they are. r²SCAN+rVV10 in our DFT code (PAW, 480 eV, dipole correction) relaxed up to 6 Å on each side of the interface, and the same atoms of each slab alone, for up to three pairs of endings. The values are those of the pair with the highest work of separation less the cost of its two cuts, which is the potential's less what the bare slabs gain in DFT.", "check_against_measurements": {"summary": "The works were compared with published values for 30 pairs. The 6 pairs of solid elements, whose values rest on estimated surface energies, were 0.27 J/m² off (root mean square), but the 24 of a metal on a carbide, nitride or boride, mostly measured as liquid drops and then raised by 28% (the median by which the solid metals' calculated surface energies exceed their liquids' measured surface tensions), were 1.3 J/m² too high on average, and their differences hardly beat predicting none (1.15 against 1.26 J/m²). The work functions of 41 faces, nearly all of elements, were 0.31 eV off, and 0.11 eV too low on average. Works between other compounds, and the distance, are unchecked. About a fifth of the library was added after this comparison: most of its magnets, ordered alloys and semimetals, every crystal of over 24 atoms, and those with Pr, Nd or a noble gas.", "properties": {"work of separation": {"bar": "missed, with an error in a change of 1.18 J/m², against a bar of 0.45 and 1.44 for predicting no change", "least_change_taken_as_resolved": "1.45 J/m²"}, "contact potential": {"bar": "missed, with an error in a change of 0.41 eV, against a bar of 0.30 and 0.82 for predicting no change", "least_change_taken_as_resolved": "0.45 eV"}}}, "warnings": ["Nothing tests how far the two crystals would react in time, or whether this interface could be grown. Other faces, endings or oxygen contents can give very different values."], "caution": "Some of these results are doubtful; see the notes after them.", "substrate": {"formula": "NbIr", "space_group": "P4/mmm", "lattice_lengths_A": [2.853, 2.853, 3.857], "face": "(100)", "cells_in_the_ending": 1, "outer_planes_before_relaxing": "Nb, Ir at 1.4 Å, Nb at 2.9 Å", "on_the_relaxed_bare_face": "each element's outermost atom lies at a depth of 0.0 Å for Nb and 1.4 Å for Ir", "bare_work_function_eV": 3.83}, "film": {"formula": "AuSn", "space_group": "P6_3/mmc", "lattice_lengths_A": [4.334, 4.334, 5.586], "face": "(0001)", "cells_in_the_ending": 1, "outer_planes_before_relaxing": "Au, Sn at 1.4 Å, Au at 2.8 Å", "on_the_relaxed_bare_face": "each element's outermost atom lies at a depth of 0.0 Å for Sn and 0.6 Å for Au", "note": "The lattice lengths are the unstrained crystal's, and the bare levels the strained film's.", "bare_work_function_eV": 4.51}, "fit": "4 cells of AuSn(0001) on 6 of NbIr(100), with [1-100] along [001], in 66.0 Å² and 100 atoms; the film is strained by +2.8% and −1.3% in the plane and −0.3% along its normal", "values": {"work_of_separation_J_per_m2": 3.22, "shortest_distance_across_A": 2.77, "contact_potential_eV": 0.68}, "standard_errors": {"work_of_separation_J_per_m2": 0.01, "contact_potential_eV": 0.44, "shortest_distance_across_A": 0.05}, "definitions": {"work_of_separation_J_per_m2": "The energy to part the interface into two relaxed slabs, with the film still strained.", "shortest_distance_across_A": "The shortest distance between an atom of the substrate and one of the film.", "contact_potential_eV": "The film's work function less the substrate's, on the bare faces that join.", "standard_errors": "Rough allowances for tied endings, a field in a slab, charge in r²SCAN's bands or a semimetal's gap on the k-mesh. They aren't statistical, and leave out the method's own error."}, "search": ["the learned potential PET-MAD, with D3's dispersion, relaxed 32 placings of 4 pairs of endings, and has a work of separation of 3.45 J/m² for this one", "NbIr ends, before relaxing and in one cell of its face, in Nb, Ir at 1.4 Å, Nb at 2.9 Å", "AuSn ends, before relaxing and in one cell of its face, in Au, Sn at 1.4 Å, Au at 2.8 Å", "NbIr's (100) is (110) on the fcc-like axes that are often used for it"], "other_endings": ["in the same DFT with NbIr ending in Ir, Nb at 1.4 Å, Ir at 2.9 Å and AuSn ending in Sn, Au at 1.4 Å, Sn at 2.8 Å, which ranks 0.03 J/m² behind: contact potential −0.21 eV and work of separation 3.21 J/m², with a bare work function of 4.55 eV for NbIr, a bare work function of 4.34 eV for AuSn and Sn–Ir nearest across (its joined cell's furthest atom, of Sn, moved 0.40 Å)", "in the same DFT with NbIr ending in Ir, Nb at 1.4 Å, Ir at 2.9 Å, which ranks 0.04 J/m² behind: contact potential −0.03 eV and work of separation 3.19 J/m², with a bare work function of 4.55 eV for NbIr and Au–Ir nearest across (its joined cell's furthest atom, of Au, moved 0.93 Å; less sure, for a rearranged bare slab)", "another pair of endings ties with the first, in this ranking or in the potential's alone, so its values could have come first"], "bonding": "shortest distance across 2.77 Å (Au–Nb, the film's atom first); contacts within 1.17 times their covalent radii and 0.7 Å of both atoms' shortest: Au–Nb 24.2 per nm² at 2.77–3.00 Å, Au–Ir 6.1 per nm² at 2.83–2.87 Å, Sn–Nb 9.1 per nm² at 3.04–3.27 Å", "structure": {"cell_A": [[0.0, 7.714, 0.0], [-8.559, 0.0, 0.0], [0.0, 0.0, 40.32]], "symbols": "Ir Nb Ir Nb Ir Nb Ir Nb Ir Nb Ir Nb Ir Nb Ir Nb Ir Nb Ir Nb Ir Nb Ir Nb Ir Nb Ir Nb Ir Nb Ir Nb Ir Nb Ir Nb Ir Nb Ir Nb Ir Nb Ir Nb Ir Nb Ir Nb Ir Nb Ir Nb Ir Nb Ir Nb Ir Nb Ir Nb Sn Au Sn Au Sn Au Sn Au Sn Au Sn Au Sn Au Sn Au Sn Au Sn Au Sn Au Sn Au Sn Au Sn Au Sn Au Sn Au Sn Au Sn Au Sn Au Sn Au", "substrate_atoms": 60, "positions_from_the_learned_potential_A": [[-4.28, 1.93, 6.91], [-5.7, 0.01, 8.07], [-4.28, 1.93, 9.62], [-5.71, 0.0, 11.04], [-4.28, 1.93, 12.48], [-5.71, 0.0, 13.9], [-4.28, 1.93, 15.34], [-5.7, 7.71, 16.71], [-4.28, 1.92, 18.23], [-5.79, 0.01, 19.52], [-4.28, 5.79, 6.91], [-5.7, 3.86, 8.07], [-4.28, 5.79, 9.62], [-5.71, 3.86, 11.04], [-4.28, 5.79, 12.48], [-5.71, 3.86, 13.9], [-4.28, 5.78, 15.34], [-5.7, 3.86, 16.75], [-4.29, 5.79, 18.24], [-5.81, 3.81, 19.59], [-1.42, 1.93, 6.91], [-2.85, 0.01, 8.07], [-1.43, 1.93, 9.62], [-2.85, 0.0, 11.04], [-1.43, 1.93, 12.48], [-2.85, 0.0, 13.9], [-1.43, 1.92, 15.34], [-2.86, 0.0, 16.74], [-1.43, 1.93, 18.22], [-2.76, 7.67, 19.56], [-1.42, 5.79, 6.91], [-2.85, 3.86, 8.07], [-1.43, 5.79, 9.62], [-2.85, 3.86, 11.04], [-1.43, 5.79, 12.48], [-2.85, 3.86, 13.9], [-1.43, 5.79, 15.33], [-2.87, 3.86, 16.71], [-1.43, 5.78, 18.21], [-2.86, 3.86, 19.53], [-7.13, 1.93, 6.91], [-8.56, 0.01, 8.07], [-7.13, 1.93, 9.62], [-0.0, 0.0, 11.04], [-7.13, 1.93, 12.48], [0.0, 0.0, 13.9], [-7.13, 1.93, 15.33], [-0.01, 7.71, 16.73], [-7.14, 1.93, 18.21], [-0.07, 0.0, 19.58], [-7.13, 5.79, 6.91], [-8.56, 3.86, 8.07], [-7.13, 5.79, 9.62], [-0.0, 3.86, 11.04], [-7.13, 5.79, 12.48], [0.0, 3.86, 13.9], [-7.13, 5.78, 15.34], [-0.0, 3.86, 16.71], [-7.14, 5.78, 18.22], [-8.54, 3.86, 19.56], [-1.13, 7.49, 33.41], [-7.55, 6.16, 32.26], [-7.54, 0.97, 30.82], [-7.54, 6.15, 29.39], [-1.12, 7.48, 27.99], [-7.54, 6.15, 26.6], [-7.49, 0.94, 25.24], [-7.68, 6.05, 23.84], [-1.2, 7.22, 22.3], [-7.24, 5.87, 21.13], [-5.41, 7.49, 33.41], [-3.27, 6.16, 32.26], [-3.26, 0.97, 30.82], [-3.26, 6.15, 29.39], [-5.4, 7.48, 27.99], [-3.26, 6.15, 26.6], [-3.24, 0.99, 25.23], [-3.31, 6.26, 23.79], [-5.55, 7.56, 22.67], [-4.19, 5.74, 21.07], [-3.27, 3.63, 33.41], [-1.13, 2.31, 32.26], [-1.12, 4.82, 30.82], [-1.12, 2.29, 29.39], [-3.26, 3.62, 27.99], [-1.12, 2.3, 26.6], [-1.17, 4.8, 25.24], [-0.99, 2.2, 23.85], [-3.11, 3.71, 22.66], [-1.36, 2.03, 21.13], [-7.55, 3.63, 33.41], [-5.41, 2.31, 32.26], [-5.4, 4.82, 30.82], [-5.4, 2.29, 29.39], [-7.54, 3.62, 27.99], [-5.4, 2.3, 26.6], [-5.42, 4.84, 25.23], [-5.34, 2.4, 23.78], [-7.46, 3.36, 22.3], [-4.4, 1.84, 21.07]], "relaxed_positions_A": [[-4.28, 1.93, 6.91], [-5.7, 0.01, 8.07], [-4.28, 1.93, 9.62], [-5.71, 0.0, 11.04], [-4.28, 1.93, 12.48], [-5.71, 0.0, 13.9], [-4.28, 1.93, 15.31], [-5.7, 7.71, 16.67], [-4.28, 1.93, 18.17], [-5.75, 0.02, 19.42], [-4.28, 5.79, 6.91], [-5.7, 3.86, 8.07], [-4.28, 5.79, 9.62], [-5.71, 3.86, 11.04], [-4.28, 5.79, 12.48], [-5.71, 3.86, 13.9], [-4.28, 5.79, 15.31], [-5.7, 3.86, 16.72], [-4.29, 5.8, 18.17], [-5.78, 3.83, 19.51], [-1.42, 1.93, 6.91], [-2.85, 0.01, 8.07], [-1.43, 1.93, 9.62], [-2.85, 0.0, 11.04], [-1.43, 1.93, 12.48], [-2.85, 0.0, 13.9], [-1.43, 1.92, 15.31], [-2.85, 0.01, 16.71], [-1.43, 1.94, 18.17], [-2.75, 7.69, 19.48], [-1.42, 5.79, 6.91], [-2.85, 3.86, 8.07], [-1.43, 5.79, 9.62], [-2.85, 3.86, 11.04], [-1.43, 5.79, 12.48], [-2.85, 3.86, 13.9], [-1.43, 5.79, 15.29], [-2.86, 3.86, 16.67], [-1.42, 5.78, 18.15], [-2.86, 3.87, 19.43], [-7.13, 1.93, 6.91], [-8.56, 0.01, 8.07], [-7.13, 1.93, 9.62], [-0.0, 0.0, 11.04], [-7.13, 1.93, 12.48], [0.0, 0.0, 13.9], [-7.13, 1.93, 15.3], [-0.0, 7.72, 16.7], [-7.14, 1.93, 18.15], [-0.05, 0.02, 19.51], [-7.13, 5.79, 6.91], [-8.56, 3.86, 8.07], [-7.13, 5.79, 9.62], [-0.0, 3.86, 11.04], [-7.13, 5.79, 12.48], [0.0, 3.86, 13.9], [-7.13, 5.78, 15.31], [0.0, 3.86, 16.68], [-7.14, 5.79, 18.17], [-8.51, 3.86, 19.48], [-1.13, 7.42, 33.33], [-7.54, 6.09, 32.18], [-7.54, 0.89, 30.74], [-7.54, 6.07, 29.31], [-1.12, 7.4, 27.92], [-7.54, 6.08, 26.52], [-7.47, 0.84, 25.12], [-7.7, 5.96, 23.74], [-1.19, 7.21, 22.27], [-7.24, 5.87, 21.03], [-5.4, 7.42, 33.33], [-3.26, 6.09, 32.18], [-3.26, 0.89, 30.74], [-3.26, 6.07, 29.31], [-5.4, 7.4, 27.92], [-3.26, 6.08, 26.52], [-3.23, 0.92, 25.09], [-3.32, 6.19, 23.71], [-5.56, 7.54, 22.59], [-4.16, 5.75, 21.0], [-3.26, 3.56, 33.33], [-1.12, 2.23, 32.18], [-1.12, 4.75, 30.74], [-1.12, 2.21, 29.31], [-3.26, 3.55, 27.92], [-1.12, 2.22, 26.52], [-1.18, 4.7, 25.13], [-0.96, 2.1, 23.75], [-3.09, 3.68, 22.59], [-1.34, 2.04, 21.03], [-7.54, 3.56, 33.33], [-5.4, 2.23, 32.18], [-5.4, 4.75, 30.74], [-5.4, 2.21, 29.31], [-7.54, 3.55, 27.92], [-5.4, 2.22, 26.52], [-5.42, 4.78, 25.08], [-5.32, 2.33, 23.7], [-7.45, 3.35, 22.28], [-4.4, 1.84, 21.0]], "largest_force_eV_per_A": 0.07}, "notes_on_the_results": {"warnings": ["Alone, the slab of AuSn has rearranged, moving an atom of Au by 2.8 Å. Its bare levels are that slab's, and the work is measured against it."]}, "run_times": ["structure search with the learned potential PET-MAD and D3 (100 atoms): 164 s on 16 vCPUs (AMD EPYC).", "r²SCAN+rVV10 relaxation of a slab in our DFT code, 7 runs (40 to 100 atoms): 39 to 342 s each on 16 vCPUs (Intel Xeon).", "r²SCAN+rVV10 single point of a slab in our DFT code, 7 runs (40 to 100 atoms): 25 to 381 s each on 16 vCPUs (AMD EPYC, Intel Xeon)."]}